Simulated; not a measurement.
{"formula": "FePd5Ag2", "space_group": "I4/mmm", "property": "orbital make-up of the electronic states", "method": {"name": "r²SCAN, with Löwdin's projections of the states", "program": "our DFT code", "known_error": "In our tests on 61 crystals, our DFT code and VASP agreed within 0.05 eV on a centre and 1 point on a share nine times in ten, but another choice of orbitals often changes a share by 10 to 60% of itself, and typically moves a centre by 0.1 eV, or by 0.3 for an early metal's d and 0.7 for a metal's p."}, "notes": ["Our DFT code projects the states on free atoms' orbitals, made orthogonal by Löwdin's method, and our own script averages over energy, so counts and shares are approximate.", "A shell's centre is the mean energy of the middle 80% of its filled states, over all its element's atoms, and its marks are the means around their 10% and 90% points. Its count includes its share of the bonds, so a formally empty shell has one too.", "Energies are from the Fermi level, and states are counted down to −12 eV. A shell may have gaps between its marks, so its centre is a mean and needn't be a level. Weight in a distant band can pull a mark far out, and the centre too.", "Densities of states are of both spins, and are converged to about 5%, except beside narrow peaks and in dips. Those at the Fermi level are averaged over about 0.1 eV, so beside a steep edge they take in its tail.", "The rest of the states lies in shells that aren't named, such as most elements' outer s, or in no orbital, as between the atoms. Most metals' empty p shells aren't projected on, so their neighbours' counts and shares take in part of that weight.", "The remaining notes are on the crystal's structure and ground state.", "r²SCAN puts the magnetic metals Cr, Fe and Co too low in energy beside many of their compounds, so one that has been made can seem unstable, most of all where that element is among its competing phases.", "r²SCAN can give a metal moments that are too large, or that the real one lacks, and can choose the wrong order."], "structure": {"cell": {"a": 3.973, "c": 15.431}, "sites": [["Fe", "2a", 0, 0, 0], ["Pd", "2b", 0, 0, 0.5], ["Pd", "8g", 0, 0.5, 0.1178], ["Ag", "4e", 0, 0, 0.2499]], "relaxed_in": "r²SCAN", "starting_structure": "a calculated one from the Alexandria database"}, "values": {"filled_shells": {"Fe 3d": {"electrons_per_atom": 6.3, "centre_eV": -4.05, "lower_mark_eV": -5.4, "upper_mark_eV": -1.3}, "Pd 4d": {"electrons_per_atom": 9.4, "centre_eV": -2.56, "lower_mark_eV": -4.8, "upper_mark_eV": -0.8}, "Ag 4d": {"electrons_per_atom": 9.8, "centre_eV": -4.37, "lower_mark_eV": -5.6, "upper_mark_eV": -2.4}}, "states_at_the_fermi_level_per_eV_per_atom": 0.54, "mean_states_per_eV_per_atom_in_ranges_from_the_fermi_level": {"−1.5 to 0 eV": 1.28, "−0.3 to 0 eV": 0.74, "0 to 0.3 eV": 0.43, "0 to 1.5 eV": 0.57}, "shares_at_the_fermi_level_percent": {"Pd 4d": 72, "Fe 3d": 9, "Ag 4d": 3, "the rest": 16}, "states_at_the_fermi_level_per_eV_per_atom_of_its_element": {"Fe 3d": 0.41, "Pd 4d": 0.62, "Ag 4d": 0.061}}, "ground_state": {"method": "r²SCAN", "program": "our DFT code", "energy_above_hull_meV_per_atom": 13, "magnetic_order": "antiferromagnetic"}, "notes_on_the_results": {"notes": ["Within 1.5 eV of the Fermi level the density of states, per eV and atom and averaged over about 0.1 eV, is highest (2.14) at −1.30 eV. Within 1.5 eV of the Fermi level it is lowest (0.33) at the upper end of that range."]}, "run_times": {"this_property": ["Our DFT code, r²SCAN single point with density of states (16 atoms, 243 k-points, 1,445-point k-mesh for the density of states, spin-polarised): 41 s on 16 vCPUs (AMD EPYC)."]}}